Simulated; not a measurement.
{"subject": "A step of wet etching: the Si–H bond of Si(SiH₃)(OH)₂–H, attacked in water by H₃O⁺ (hydrolysis), with 3 further water molecules", "context": "The cluster is a free molecule that stands for one site of silicon, with no lattice to hold it. The etchant is met in acid baths. Clusters and etchants are crossed systematically, so this needn't be a workable etch, and one step's rate isn't a film's etch rate.", "cluster_smiles": "O[Si:1](O)([SiH3])[H:2]", "etchant_smiles": "[OH3+:3]", "numbered_atoms": "1 is the centre, 2 leaves it, and 3 or an atom like it attacks. Protons on N, O, S and halogens are free to move, so the names are of the starting forms.", "total_charge": 1, "method": {"search": "A learned potential (OrbMol-v2), with a correction for the solvent that we fitted to DFT, searched at random for the complexes, intermediates and saddles, with protons passing directly or by way of the other molecules. It kept only paths on which the named etchant breaks the named bond, though a water may bind the centre too, and which leave the cluster's other bonds whole. So an attack by another of the molecules, on another bond or on a capping group may be faster. Most of that search ran on a quicker network that we taught to copy the potential, which then refined the lowest. All structures are closed shells, so no path by way of radicals, or of the solid's own electrons and holes, was searched.", "structures_and_vibrations": "B3LYP-D4 in PySCF, in a C-PCM continuum of water with SMD's radii (but at least 2 Å for metals), then converged the lowest candidates, followed each saddle downhill to both its ends by relaxations in short steps, and gave the vibrations, by differences of its forces. Its basis is def2-SVP on H to F, and def2-TZVP on heavier atoms without the main groups' f functions, with diffuse functions on N, chalcogens and halogens. Every structure, vibration and energy here is from DFT or beyond. ", "energies": "Final energies are single points by PySCF, in the def2-TZVPD basis with density fitting, in SMD's continuum of water at 25 °C, with SMD18's radii for Br and I and at least 2 Å for each metal. Elements past Kr have def2's scalar-relativistic core potentials, and there is no other relativity, no spin–orbit coupling and no counterpoise correction. The second continuum is C-PCM, with 1.2 times the van der Waals radii (1.32 Å for H, and at least 2.4 Å for metals) and no surface tensions. The values in a vacuum are on the same structures. There most ions with two or more negative charges don't bind their last electrons, which only the basis holds in. CCSD(T) is a composite estimate of its basis limit in a vacuum, with ωB97M-V's solvation energy added: Hartree–Fock in quadruple zeta, MP2's correlation extrapolated from triple and quadruple zeta (both by PySCF), and Psi4's DLPNO-CCSD(T) less its local MP2 in triple zeta, with its normal cut-offs, but for a tight one on pairs and looser ones on triples. The bases are jun-cc-pV(n+d)Z for H, B to F and Al to Cl, cc-pwCVnZ for the d block, and aug-cc-pwCVnZ less its highest diffuse shell for the heavier p block, with core potentials from Cu on. The d block's outer cores and the heavier p block's d shells are correlated, and other cores are frozen. On 14 small reactions of ours, the local approximation was 0.014 eV (0.6% of their mean size) from canonical CCSD(T) on average, and at most 0.04 eV (3%), and bound every complex a little too weakly.", "charges_and_bond_orders": "Charges, Wiberg's bond orders (both in intrinsic atomic orbitals) and frontier levels are ωB97M-V's in SMD. Atoms are numbered by their lines in that point's own structure, and angles are in degrees.", "free_energies": "A free energy adds to each method's energy the zero-point and thermal terms of a rigid rotor and harmonic oscillator, with Grimme's free-rotor entropy for soft modes, at 1 mol/L. Each state is the lowest arrangement that was found for it, with no symmetry number or entropy of conformers, so values are for one bond. Changes of conformer and of hydrogen bonds, the moves of protons away from an intermediate's centre or within the reactants' and products' complexes, and a metal's uptake of water are all taken to be fast.", "barriers_and_rates": "The barrier is the largest rise in free energy along the path, from the separate reactants, their complex, or any intermediate that is reached before that rise's top. B3LYP-D4, with estimated thermal terms, judges which minima off the path are so reached. But where such a minimum seemed deep enough to raise the barrier, and its way in lay within about 30 kJ/mol of that top, ωB97M-V at 25 °C settles it for all methods. Every method's barrier is along the path that is lowest by ωB97M-V, which needn't be its own lowest. Rates are Eyring's, with no tunnelling or recrossing. The continuum is that of pure water at 25 °C at every temperature, which is a rough stand-in for a hot or concentrated bath, and its own entropy is counted in the energy. Bringing molecules together costs a gas's entropy here, so a barrier from the separate reactants probably grows too fast with temperature, by roughly 15 kJ/mol in 100 K, and these rates give no reliable activation energy."}, "known_errors": "These calculations missed their check against measurements, in every method. On 31 measured rates of molecules in water, ωB97M-V's barriers are 13 kJ/mol (17%) off on average, which is over a hundredfold in rate. It orders 49 of 53 clearly different pairs of molecules' rates rightly, but its differences are about as far off as the measured ones are large. Against 19 etch rates of Si, Ge and their compounds, each taken as one site's barrier, it's 27 kJ/mol (30%) off, and orders only 16 of 21 clear pairs rightly, so it doesn't predict selectivities. Its 22 activation energies are 30 kJ/mol (51%) too low on average. No molecule tested an oxidation, fluoride's attack on Si, or any bond of Si or Ge but Si–O, and nothing tested HfO₂, ZrO₂, a low-k film or any III–V compound but AlN. For Si–Si and Si–H bonds, ωB97M-V's barriers are 4 kJ/mol (5%) off on average against five etch rates of silicon, in baths with no oxidant. H₃O⁺ has to stay beside the bond, and one of its own few waters attacks, so its barrier is probably higher than in a bath. Water's own path also runs in such a bath, so a barrier above water's doesn't mean that this etchant slows the step. In our own tests, three new searches in place of the one, with an earlier and less thorough way of following them up, moved 102 barriers by 4 kJ/mol (6%) on average, 13 of them by over 10, and by at most 26. Converging and vibrating the structures again in a triple-zeta basis on every atom moved 21 smaller cases' barriers by 1.2 kJ/mol (1.4%) on average, and by at most 4. The forces leave out the grid's response. Adding it, on a finer grid, moved 34 structures' free energies by 0.3 kJ/mol on average (0.4% of a typical barrier), and by at most 3.", "separate_reactants": {"about": "The zero of every level is the cluster alone at 1 mol/L, and the etchant together with its waters at 1 mol/L, each in the continuum.", "cluster": {"centre": "Si2", "centre's_charge": 1.24, "centre's_neighbours": [{"atoms": "Si2–H6", "group": "H, which leaves", "length_ang": 1.486, "bond_order": 0.87, "charge": -0.21}, {"atoms": "Si2–O1", "group": "OH", "length_ang": 1.658, "bond_order": 0.75, "charge": -0.92, "hydrogen_bonds_accepted": 0, "angle_from_the_leaving_atom": 109}, {"atoms": "Si2–O3", "group": "OH", "length_ang": 1.658, "bond_order": 0.75, "charge": -0.92, "hydrogen_bonds_accepted": 0, "angle_from_the_leaving_atom": 109}, {"atoms": "Si2–Si4", "group": "SiH₃", "length_ang": 2.342, "bond_order": 0.96, "charge": 0.35, "angle_from_the_leaving_atom": 115}], "highest_filled_eV": -10.141, "lowest_empty_eV": 0.832}, "etchant_with_its_waters": {"molecules": "H₃O⁺ + 3 H₂O", "highest_filled_eV": -12.24, "imaginary_modes_counted_as_real_per_cm": ["30i"]}}, "mechanism": "direct: no adduct of the new group was found to lie on the path", "lowest_path_found": [{"point": "the reactants' complex", "molecules": "Si₂H₆O₂ + H₃O⁺ + 3 H₂O", "energy_without_thermal_terms_by_ωB97M-V_kJ_per_mol": -39.0, "centre": "Si2", "centre's_charge": 1.21, "centre's_neighbours": [{"atoms": "Si2–H5", "group": "H, which leaves", "length_ang": 1.48, "bond_order": 0.89, "charge": -0.18}, {"atoms": "Si2–O1", "group": "OH", "length_ang": 1.657, "bond_order": 0.76, "charge": -0.89, "hydrogen_bonds_accepted": 1, "angle_from_the_leaving_atom": 105}, {"atoms": "Si2–O3", "group": "OH", "length_ang": 1.67, "bond_order": 0.73, "charge": -0.88, "hydrogen_bonds_accepted": 1, "angle_from_the_leaving_atom": 108}, {"atoms": "Si2–Si4", "group": "SiH₃", "length_ang": 2.348, "bond_order": 0.95, "charge": 0.34, "angle_from_the_leaving_atom": 116}]}, {"point": "saddle 1", "what": "Between the two ends of its descents, Si2–O6 forms, Si2–H5 breaks, H16 moves from O6 to O9 and H20 moves from O8 to H5.", "unstable_mode_per_cm": "851i", "that_mode_mostly_changes": ["O8–H20", "H5–H20"], "free_energy_at_25_C_kJ_per_mol": {"ωB97M-V": 113.7, "PBE0-D3(BJ)": 104.5, "r²SCAN-D4": 91.3, "LC-ωPBE-D3(BJ)": 115.4, "CCSD(T)": 122.0, "ωB97M-V in C-PCM": 118.3}, "energy_without_thermal_terms_by_ωB97M-V_kJ_per_mol": 56.9, "centre": "Si2", "centre's_charge": 1.39, "centre's_neighbours": [{"atoms": "Si2–H5", "group": "H, which leaves", "length_ang": 1.71, "bond_order": 0.39, "charge": -0.26}, {"atoms": "Si2–O1", "group": "OH", "length_ang": 1.647, "bond_order": 0.76, "charge": -0.92, "hydrogen_bonds_accepted": 0, "angle_from_the_leaving_atom": 94}, {"atoms": "Si2–O3", "group": "OH", "length_ang": 1.661, "bond_order": 0.73, "charge": -0.91, "hydrogen_bonds_accepted": 0, "angle_from_the_leaving_atom": 90}, {"atoms": "Si2–Si4", "group": "SiH₃", "length_ang": 2.341, "bond_order": 0.9, "charge": 0.32, "angle_from_the_leaving_atom": 83}, {"atoms": "Si2–O6", "group": "OH₂", "length_ang": 1.883, "bond_order": 0.4, "charge": -0.7, "hydrogen_bonds_accepted": 0, "angle_from_the_leaving_atom": 177}], "other_changing_bonds": [{"atoms": "H5–H20", "length_ang": 0.996, "bond_order": 0.39}, {"atoms": "O6–H16", "length_ang": 1.025, "bond_order": 0.65}, {"atoms": "O8–H20", "length_ang": 1.237, "bond_order": 0.41}, {"atoms": "O9–H16", "length_ang": 1.539, "bond_order": 0.18}]}, {"point": "the products' complex", "molecules": "Si₂H₆O₃ + H₃O⁺ + H₂ + 2 H₂O", "energy_without_thermal_terms_by_ωB97M-V_kJ_per_mol": -93.1, "centre": "Si2", "centre's_charge": 1.52, "centre's_neighbours": [{"atoms": "Si2–H5", "group": "H₂, which leaves", "length_ang": 4.065, "bond_order": 0, "charge": 0.01}, {"atoms": "Si2–O1", "group": "OH", "length_ang": 1.637, "bond_order": 0.8, "charge": -0.92, "hydrogen_bonds_accepted": 0}, {"atoms": "Si2–O3", "group": "OH", "length_ang": 1.668, "bond_order": 0.7, "charge": -0.86, "hydrogen_bonds_accepted": 1}, {"atoms": "Si2–Si4", "group": "SiH₃", "length_ang": 2.34, "bond_order": 0.92, "charge": 0.33}, {"atoms": "Si2–O7", "group": "OH", "length_ang": 1.659, "bond_order": 0.72, "charge": -0.88, "hydrogen_bonds_accepted": 1}], "imaginary_modes_counted_as_real_per_cm": ["72i", "9i"]}], "barrier": {"that_range_as_percent_of_ωB97M-V's_barrier": 27, "by_ωB97M-V_it_runs": "from the separate reactants to saddle 1", "its_parts_by_ωB97M-V_kJ_per_mol": {"energy_in_a_vacuum": 35.2, "the_continuum": 21.7, "zero_point_energy": 2.2, "thermal_enthalpy": -3.4, "minus_T_times_entropy": 58.0}, "the_same_rise_by_the_structures'_B3LYP-D4_kJ_per_mol": 119.8}, "rates": [{"celsius": 25, "barrier_by_ωB97M-V_kJ_per_mol": 113.7, "log10_of_the_rate_per_second_with_1_mol_per_L_of_etchant": {"ωB97M-V": -7.1, "PBE0-D3(BJ)": -5.5, "r²SCAN-D4": -3.2, "LC-ωPBE-D3(BJ)": -7.4, "CCSD(T)": -8.6, "ωB97M-V in C-PCM": -7.9}, "log10_of_the_dilute_rate_constant_from_the_separate_reactants_by_ωB97M-V_L_per_mol_s": -7.1}, {"celsius": 80, "barrier_by_ωB97M-V_kJ_per_mol": 124.3, "log10_of_the_rate_per_second_with_1_mol_per_L_of_etchant": {"ωB97M-V": -5.5, "PBE0-D3(BJ)": -4.2, "r²SCAN-D4": -2.2, "LC-ωPBE-D3(BJ)": -5.8, "CCSD(T)": -6.7, "ωB97M-V in C-PCM": -6.2}}, {"celsius": 160, "barrier_by_ωB97M-V_kJ_per_mol": 139.5, "log10_of_the_rate_per_second_with_1_mol_per_L_of_etchant": {"ωB97M-V": -3.9, "PBE0-D3(BJ)": -2.8, "r²SCAN-D4": -1.2, "LC-ωPBE-D3(BJ)": -4.1, "CCSD(T)": -4.9, "ωB97M-V in C-PCM": -4.4}}], "net_reaction": {"about": "That bond's reaction with the neutral reagent, between separate molecules in the continuum with no explicit water, each at 1 mol/L but for water, which is pure. Against eight measured equilibria, ωB97M-V's net reactions are 28 kJ/mol (109%) too favourable for the four in which HF replaces a borate's OH, and 6 (47%) off on average for the rest.", "smiles": "O + O[SiH](O)[SiH3] >> O[Si](O)(O)[SiH3] + [H][H]", "free_energy_at_25_C_kJ_per_mol": {"ωB97M-V": -91.1, "PBE0-D3(BJ)": -84.4, "r²SCAN-D4": -98.3, "LC-ωPBE-D3(BJ)": -86.8, "CCSD(T)": -89.6, "ωB97M-V in C-PCM": -98.5}, "energy_without_thermal_terms_by_ωB97M-V_kJ_per_mol": -79.8}, "other_saddles_or_held_points": {"about": "These are the structures' own B3LYP-D4 energies, with no thermal terms, above the reactants' complex. None is on the paths above.", "list": [{"between": ["the reactants' complex", "an adduct"], "is_a_saddle": true, "energy_kJ_per_mol": 50.5, "changing_bonds_ang": ["Si–O 2.14", "O–H 1.19", "O–H 1.22"]}, {"between": ["the products' complex", "an adduct"], "is_a_saddle": true, "energy_kJ_per_mol": 110.1, "changing_bonds_ang": ["Si–H 1.71", "H–H 0.99", "O–H 1.02", "O–H 1.24", "O–H 1.54"]}, {"between": ["the products' complex", "an adduct"], "is_a_saddle": true, "energy_kJ_per_mol": 120.3, "changing_bonds_ang": ["Si–H 1.68", "H–H 1.04", "O–H 1.52", "O–H 1.19", "O–H 1.03"]}]}, "starts_in_the_search": 8872, "series": ["Si–H, with OH or SiH₃ on the centre, in which what changes is the number of SiH₃ groups on the centre", "Si(SiH₃)–H, with H or OH on the centre, in which what changes is the number of OH groups on the centre", "Si(SiH₃)(OH)₂–H with each etchant"], "structures_ang": {"the separate cluster": ["O -0.580 -1.739 -0.447", "Si -0.658 -0.163 0.062", "O -0.784 -0.036 1.710", "Si 1.394 0.815 -0.506", "H -1.400 -2.255 -0.507", "H -1.851 0.473 -0.554", "H -1.647 -0.178 2.130", "H 1.439 2.221 -0.027", "H 2.509 0.057 0.121", "H 1.578 0.806 -1.981"], "the reactants' complex": ["O -1.405 -0.317 0.837", "Si -0.789 1.130 1.360", "O 0.862 1.037 1.591", "Si -1.084 2.809 -0.254", "H -1.426 1.373 2.674", "O 0.245 -2.536 1.262", "O -1.138 -0.828 -1.863", "O 2.473 0.260 -0.505", "O 1.151 -1.839 -1.034", "H -0.461 -1.851 1.299", "H 1.200 0.593 2.386", "H -0.519 4.096 0.228", "H -2.530 2.992 -0.545", "H -0.390 2.415 -1.508", "H -1.391 -0.497 -0.135", "H 0.843 -2.202 -0.121", "H -0.215 -3.390 1.284", "H -1.080 -0.042 -2.431", "H -1.770 -1.421 -2.300", "H 1.987 0.611 0.280", "H 3.382 0.101 -0.205", "H 0.311 -1.486 -1.464", "H 1.743 -1.008 -0.837"], "saddle 1": ["O 1.458 0.308 0.355", "Si 0.075 -0.351 -0.248", "O -0.407 -1.867 0.228", "Si -1.280 0.891 -1.699", "H -0.926 0.349 0.949", "O 1.124 -1.204 -1.558", "O 1.649 1.931 2.631", "O -0.638 0.742 3.128", "O -0.043 -2.705 -3.278", "H 1.443 0.907 1.132", "H -1.082 -1.898 0.921", "H -2.693 0.467 -1.501", "H -0.945 0.753 -3.142", "H -1.178 2.328 -1.324", "H 1.648 2.895 2.512", "H 0.660 -1.806 -2.245", "H 1.782 -0.659 -2.022", "H 0.218 1.268 3.105", "H 2.433 1.736 3.170", "H -0.814 0.496 1.928", "H -1.342 1.356 3.402", "H -0.914 -2.349 -3.520", "H -0.225 -3.590 -2.921"], "the products' complex": ["O 0.066 0.086 1.769", "Si -0.612 -0.789 0.563", "O 0.394 -0.825 -0.766", "Si -1.129 -2.910 1.406", "H 2.998 -2.318 -0.511", "O 0.963 1.657 -1.568", "O -1.913 -0.006 -0.108", "O -1.492 2.123 -1.870", "O 1.338 2.427 0.899", "H -1.834 1.950 -2.762", "H -2.673 0.186 0.464", "H 0.110 -3.576 1.885", "H -2.082 -2.778 2.537", "H -1.747 -3.735 0.337", "H 0.886 0.673 -1.383", "H 2.258 2.527 1.198", "H 1.187 2.066 -0.666", "H 2.519 -2.877 -0.308", "H -1.800 1.370 -1.312", "H -0.025 1.938 -1.779", "H 0.896 3.257 1.145", "H 0.506 0.941 1.550", "H 1.186 -1.389 -0.721"]}, "run_times": ["search by a learned potential (OrbMol-v2) plus a model of solvation, 3 runs (11 to 23 atoms): 36 to 1,353 s each on 16 vCPUs (AMD EPYC).", "convergence of saddles, with the descents to their ends, by B3LYP-D4 in C-PCM water, in PySCF, 6 runs (23 atoms): 154 to 948 s each on 8 vCPUs (AMD EPYC, Intel Xeon).", "relaxation of the lowest candidates by B3LYP-D4 in C-PCM water, in PySCF, 3 runs (23 atoms): 192 to 294 s each on 8 vCPUs (AMD EPYC, Intel Xeon).", "vibrations by B3LYP-D4 in C-PCM water, in PySCF, 3 runs (23 atoms): 417 to 598 s each on 16 vCPUs (AMD EPYC, Intel Xeon).", "def2-TZVPD single points in PySCF, in four functionals in SMD water, and in ωB97M-V also in C-PCM and a vacuum, 9 runs (2 to 23 atoms): 5 to 623 s each on 4 vCPUs (AMD EPYC, Intel Xeon).", "search by a learned potential (OrbMol-v2) plus a model of solvation, 3 runs (2 to 10 atoms): 10 to 215 s each on 4 vCPUs (AMD EPYC).", "relaxation of the lowest candidates by B3LYP-D4 in C-PCM water, in PySCF, 5 runs (2 to 13 atoms): 12 to 112 s each on 4 vCPUs (AMD EPYC).", "vibrations by B3LYP-D4 in C-PCM water, in PySCF, 5 runs (2 to 13 atoms): 4 to 167 s each on 4 vCPUs (AMD EPYC, Intel Xeon)."]}